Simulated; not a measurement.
{"formula": "Li2BaSi", "space_group": "Pmmn", "property": "Seebeck coefficient against doping and temperature", "of": {"carriers": "holes"}, "method": {"name": "Boltzmann equation at a constant relaxation time, on r²SCAN's bands with spin–orbit coupling", "program": "The DFT code and BoltzTraP2 26.3.1", "known_error": "In our tests on six undoped semimetals at 300 K, it had the wrong sign in four, and missed the measured coefficients by 9 to 177 μV/K. In later tests with the DFT code on ScAs and WSi₂, whose bands overlap by over 1 eV, it had the right signs, and missed their small coefficients by up to 7 μV/K. Our only test on a doped crystal whose bands overlap by over 0.1 eV in r²SCAN was Cu₃SbSe₄, which is really a semiconductor, and there it missed measured coefficients by up to 340 μV/K."}, "notes": ["BoltzTraP2 interpolated the bands from 327 k-points that symmetry leaves distinct, and misses further points near the edges by about 1 meV.", "Each mass is that of one parabolic band with as many holes and the same conductivity or Seebeck coefficient. Those are of the holes alone, and count the undoped crystal's own among them.", "While one sign of carrier conducts, the coefficient depends on how the relaxation time changes with energy, and not on its length. The second set of values has scattering in proportion to the density of states, which in doped crystals missed measurements by more, nearly always falling short, and sometimes had the wrong sign. Among undoped semimetals it had the measured sign in CoSi, NbP, NbAs, TaAs and ScAs, but on r²SCAN's bands not in Fe₂VAl.", "Doping only moves the Fermi level in the static crystal's bands, which is crude at 10²¹ per cm³. Phonon drag and polarons are left out, and whether the crystal can be so doped or so heated isn't calculated."], "caution": "Some of these results are doubtful; see the notes after them.", "values": {"net_doping_per_cm3": [1e+18, 1e+19, 1e+20, 1e+21], "seebeck_coefficient_microvolt_per_K": {"300 K": [14, 15, 23, 18], "600 K": [14, 15, 31, 37], "900 K": [9, 11, 27, 56]}, "seebeck_coefficient_with_scattering_by_density_of_states_microvolt_per_K": {"300 K": [-3, -1, 22, 4], "600 K": [-4, -2, 18, 7], "900 K": [-2, -1, 12, 11]}, "seebeck_coefficient_by_axis_microvolt_per_K": {"a": {"300 K": [49, 49, 50, 17], "600 K": [65, 66, 74, 34], "900 K": [65, 66, 76, 51]}, "b": {"300 K": [50, 51, 51, 18], "600 K": [61, 62, 70, 41], "900 K": [58, 59, 71, 67]}, "c": {"300 K": [-78, -79, -96, 43], "600 K": [-118, -119, -136, 100], "900 K": [-136, -138, -149, 73]}}, "conductivity_over_relaxation_time_1e18_per_ohm_m_s": {"300 K": [13, 13, 13, 39], "600 K": [15, 15, 16, 38], "900 K": [18, 18, 18, 36]}, "conductivity_over_relaxation_time_by_axis_1e18_per_ohm_m_s": {"a": {"300 K": [19, 19, 23, 82], "600 K": [23, 23, 26, 79], "900 K": [27, 28, 31, 74]}, "b": {"300 K": [8.0, 8.1, 9.8, 33], "600 K": [9.5, 9.6, 11, 32], "900 K": [12, 12, 13, 32]}, "c": {"300 K": [11, 10, 7.5, 1.2], "600 K": [12, 12, 9.3, 1.8], "900 K": [14, 14, 12, 3.2]}}, "undoped_seebeck_coefficient_microvolt_per_K": {"300 K": 13, "600 K": 13, "900 K": 9}, "undoped_seebeck_coefficient_with_scattering_by_density_of_states_microvolt_per_K": {"300 K": -4, "600 K": -5, "900 K": -2}, "undoped_seebeck_coefficient_by_axis_microvolt_per_K": {"a": {"300 K": 49, "600 K": 65, "900 K": 65}, "b": {"300 K": 50, "600 K": 61, "900 K": 57}, "c": {"300 K": -78, "600 K": -118, "900 K": -136}}, "undoped_conductivity_over_relaxation_time_1e18_per_ohm_m_s": {"300 K": 13, "600 K": 15, "900 K": 18}, "undoped_conductivity_over_relaxation_time_by_axis_1e18_per_ohm_m_s": {"a": {"300 K": 19, "600 K": 23, "900 K": 27}, "b": {"300 K": 8.0, "600 K": 9.5, "900 K": 12}, "c": {"300 K": 11, "600 K": 12, "900 K": 14}}, "undoped_carriers_of_each_sign_per_cm3": {"300 K": 1.1e+20, "600 K": 1.5e+20, "900 K": 1.9e+20}, "fermi_level_below_the_valence_band_top_eV": {"300 K": [0.07, 0.07, 0.1, 0.37], "600 K": [0.07, 0.07, 0.1, 0.36], "900 K": [0.06, 0.07, 0.09, 0.35]}, "conductivity_mass_in_electron_masses": {"300 K": [0.49, 0.49, 0.51, 0.73], "600 K": [0.54, 0.54, 0.55, 0.75], "900 K": [0.59, 0.59, 0.6, 0.79]}, "seebeck_mass_in_electron_masses": {"300 K": [0.91, 0.91, 0.87, 0.58], "600 K": [0.84, 0.84, 0.82, 0.63], "900 K": [0.79, 0.79, 0.78, 0.71]}, "highest_power_factor_over_relaxation_time_1e10_W_per_m_K2_s": {"300 K": 2.6, "600 K": 6.6, "900 K": 11}, "doping_at_that_power_factor_per_cm3": {"300 K": 4e+20, "600 K": 5e+20, "900 K": 1e+21}, "seebeck_coefficient_at_that_power_factor_microvolt_per_K": {"300 K": 35, "600 K": 51, "900 K": 57}, "overlap_of_these_bands_eV": 0.16}, "structure": {"origin_choice": 2, "cell": {"a": 4.665, "b": 6.731, "c": 6.305}, "sites": [["Li", "4e", 0.25, 0.0501, 0.0887], ["Ba", "2a", 0.25, 0.25, 0.5956], ["Si", "2b", 0.25, 0.75, 0.8085]], "relaxed_in": "r²SCAN", "starting_structure": "a measured one from the Crystallography Open Database"}, "ground_state": {"method": "r²SCAN", "program": "dft", "energy_above_hull_meV_per_atom": 0, "magnetic_order": "none"}, "notes_on_the_results": {"notes": ["The undoped crystal's own electrons and holes change the coefficient by 10 μV/K or more up to 10²⁰ per cm³ at 300 K, up to 10²⁰ at 600 K and up to 10²⁰ at 900 K, and the second set's often at heavier doping and lower temperature too. Those values hang on the overlap, and on giving electrons and holes the same relaxation time. r²SCAN can close a real gap. HSE06 gives these bands no gap.", "The bands have an overlap of 0.16 eV, against an overlap of 0.17 eV without spin–orbit coupling. A narrow gap or an overlap can change much with the method, and these results with it.", "Within 0.3 eV of their top, the valence bands have maxima at a point near k = (0, 0, 0.27) (2 valleys). Here k is in the reciprocal axes of the conventional cell. Valleys with a barrier of under 15 meV between them count as one.", "If the real crystal has a gap, even HSE06 may leave it too narrow or closed, since the structure was relaxed without one, which can move the bonds that set it.", "The undoped values hang on the overlap, and the coefficient above all on the assumption that electrons and holes have the same relaxation time. At 300, 600 and 900 K the two sets disagree even in its sign, so the bands alone don't settle it.", "The values without an axis are for grains of all orientations side by side. It can conduct under 5% as well along c as it does at best, so the coefficient there is of little use, and a few carriers of the other sign can set it.", "The highest power factor is sought among the dopings of 10¹⁷ to 10²¹ per cm³ that give the coefficient the carriers' own sign, and leave the Fermi level within 0.5 eV of the overlap. At 300, 600 and 900 K its coefficient is under 100 μV/K in size, so the carriers' own conduction of heat would leave a poor thermoelectric.", "The remaining notes are on the crystal's structure and ground state.", "The ground state's bands, in r²SCAN, touch or overlap only slightly, and that functional can close a real gap."]}, "run_times": {"this_property": ["r²SCAN+SOC single point with band energies, 3 runs (8 atoms, 280 k-points): from 17 s (bands at 45 k-points) to 29 s (bands at 197 k-points) on 16 vCPUs (Intel Xeon), summing to 64 s.", "BoltzTraP2, band interpolation and Boltzmann transport (8 atoms, 8 bands, 327 irreducible k-points): 6 s on 4 vCPUs (AMD EPYC).", "BoltzTraP2, band interpolation and search for valleys (8 atoms, 8 bands, 327 irreducible k-points): 4 s on 4 vCPUs (AMD EPYC).", "Together these used 18 vCPU-minutes."]}}